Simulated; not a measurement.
{"formula": "Sr2ScGaS5", "space_group": "Cmc2_1", "property": "Seebeck coefficient against doping and temperature", "of": {"carriers": "electrons"}, "method": {"name": "Boltzmann equation at a constant relaxation time, on r²SCAN's bands with spin–orbit coupling", "program": "The DFT code and BoltzTraP2 26.3.1", "known_error": "In our only tests with gaps over 1 eV in r²SCAN, on three oxides and TiCoSb, whose gaps reach 2.2 eV, it fell short of all 14 measured coefficients, typically by a third. Our checks add no k-points between the lines that a note describes, so a value can occasionally be off by several times what they show, above all where many bands cross near an edge, as in a supercell."}, "notes": ["Each mass is that of one parabolic band with as many electrons and the same conductivity or Seebeck coefficient.", "While one sign of carrier conducts, the coefficient depends on how the relaxation time changes with energy, and not on its length. The second set of values has scattering in proportion to the density of states, which in doped crystals missed measurements by more, nearly always falling short, and sometimes had the wrong sign.", "The highest power factor is sought among the dopings of 10¹⁷ to 10²¹ per cm³ that give the coefficient the carriers' own sign, and leave the Fermi level within 0.5 eV of the gap.", "Doping only moves the Fermi level in the static crystal's bands, which is crude at 10²¹ per cm³. Phonon drag and polarons are left out, and whether the crystal can be so doped or so heated isn't calculated.", "The remaining notes are on the crystal's structure and ground state.", "The gap in r²SCAN is typically 20 to 30% too narrow, by our tests."], "caution": "Some of these results are doubtful; see the notes after them.", "structure": {"cell": {"a": 3.861, "b": 17.436, "c": 12.265}, "sites": [["Sr", "4a", 0, 0.1177, 0], ["Sr", "4a", 0, 0.1299, 0.3634], ["Sc", "4a", 0, 0.2101, 0.6566], ["Ga", "4a", 0, 0.4404, 0.2476], ["S", "4a", 0, 0.0502, 0.6421], ["S", "4a", 0, 0.2919, 0.0191], ["S", "4a", 0, 0.3131, 0.3046], ["S", "4a", 0, 0.3509, 0.678], ["S", "4a", 0, 0.4989, 0.9062]], "relaxed_in": "r²SCAN", "starting_structure": "a calculated one from the Alexandria database"}, "values": {"net_doping_per_cm3": [1e+18, 1e+19, 1e+20, 1e+21], "seebeck_coefficient_microvolt_per_K": {"300 K": [-473, -279, -117, -30], "600 K": [-577, -380, -196, -59], "900 K": [-635, -438, -246, -85]}, "seebeck_coefficient_with_scattering_by_density_of_states_microvolt_per_K": {"300 K": [-413, -220, -68, -11], "600 K": [-510, -314, -136, -27], "900 K": [-569, -372, -184, -43]}, "seebeck_coefficient_by_axis_microvolt_per_K": {"a": {"300 K": [-478, -284, -123, -40], "600 K": [-586, -389, -205, -71], "900 K": [-648, -450, -259, -98]}, "b": {"300 K": [-442, -246, -66, 1], "600 K": [-516, -318, -130, -8], "900 K": [-565, -367, -175, -25]}, "c": {"300 K": [-471, -278, -116, -5], "600 K": [-570, -373, -187, -21], "900 K": [-617, -419, -225, -45]}}, "conductivity_over_relaxation_time_1e18_per_ohm_m_s": {"300 K": [0.041, 0.41, 3.8, 30], "600 K": [0.037, 0.37, 3.5, 28], "900 K": [0.034, 0.34, 3.3, 26]}, "conductivity_over_relaxation_time_by_axis_1e18_per_ohm_m_s": {"a": {"300 K": [0.074, 0.74, 7.1, 65], "600 K": [0.07, 0.7, 6.9, 63], "900 K": [0.067, 0.67, 6.6, 61]}, "b": {"300 K": [0.01, 0.098, 0.67, 1.6], "600 K": [0.0063, 0.061, 0.47, 1.4], "900 K": [0.0042, 0.041, 0.35, 1.3]}, "c": {"300 K": [0.039, 0.39, 3.5, 22], "600 K": [0.034, 0.34, 3.2, 19], "900 K": [0.029, 0.29, 2.8, 17]}}, "fermi_level_above_the_conduction_band_bottom_eV": {"300 K": [-0.08, -0.01, 0.08, 0.32], "600 K": [-0.21, -0.09, 0.05, 0.31], "900 K": [-0.38, -0.2, 0.0, 0.3]}, "conductivity_mass_in_electron_masses": {"300 K": [0.69, 0.69, 0.75, 0.95], "600 K": [0.76, 0.77, 0.8, 1.0], "900 K": [0.84, 0.84, 0.87, 1.1]}, "seebeck_mass_in_electron_masses": {"300 K": [0.85, 0.86, 0.94, 1.0], "600 K": [0.95, 0.96, 1.0, 0.99], "900 K": [1.0, 1.0, 1.0, 0.99]}, "highest_power_factor_over_relaxation_time_1e10_W_per_m_K2_s": {"300 K": 5.2, "600 K": 15, "900 K": 25}, "doping_at_that_power_factor_per_cm3": {"300 K": 1e+20, "600 K": 3e+20, "900 K": 4e+20}, "seebeck_coefficient_at_that_power_factor_microvolt_per_K": {"300 K": -119, "600 K": -130, "900 K": -152}, "gap_of_these_bands_eV": 2.26}, "ground_state": {"method": "r²SCAN", "program": "dft", "energy_above_hull_meV_per_atom": 13, "magnetic_order": "none"}, "notes_on_the_results": {"notes": ["The bands have a gap of 2.26 eV, against a gap of 2.28 eV without spin–orbit coupling.", "The sums count the calculated bands' states within 1.2 eV of the band edges, with BoltzTraP2's limit on the Fermi function's argument (fd._FD_XMAX) set to 60. For the second set, our script finds the mean squared velocity at each energy in bins of 0.005 meV, on up to eight randomly shifted k-meshes.", "BoltzTraP2 interpolated the bands from 238 k-points that symmetry leaves distinct, and misses further points near the edges by about 1 meV. The crystal's lattice planes lie up to 12.3 Å apart, so each k-point near a band edge was put on a line of 12 across the zone, at right angles to those planes. As a check, the sums were repeated with lines of half as many, and with a Fourier series that is smoother from one line to the next, each time with other random shifts. That changes the given tables of Seebeck coefficients and conductivities by 3% or less, with a coefficient's size taken as at least 86 μV/K and at most 500.", "The values without an axis are for grains of all orientations side by side. It can conduct under 5% as well along b as it does at best, so the coefficient there is of little use."]}, "run_times": {"this_property": ["r²SCAN+SOC single point with band energies, 3 runs (18 atoms, 24 k-points): from 22 s (bands at 28 k-points) to 77 s (bands at 36 k-points) on 16 vCPUs, summing to 2.8 min.", "r²SCAN+SOC single point with band energies (18 atoms, 24 k-points, bands at 141 k-points): 6.0 min on 16 vCPUs (Intel Xeon).", "BoltzTraP2, band interpolation and Boltzmann transport, 3 runs (18 atoms, 36 bands): from 37 s (238 irreducible k-points) to 38 s (178 irreducible k-points) on 4 vCPUs (Intel Xeon), summing to 1.9 min.", "Together these used 2.5 vCPU-hours."]}}